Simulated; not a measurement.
{"step": "CH2CHC* → CHCHC* + H*", "face": "η₂-CuAl(001)", "about": "Part of a network of reactions for the thermal atomic layer deposition of CuAl on itself. The slab was cut from the crystal at rev-vdW-DF2's lattice (a = 12.064, b = 4.085, c = 6.914 Å), and is 11.3 Å thick, with its lowest 70% of atoms held and Al and Cu outermost. That cell is monoclinic, with β = 124.9°. In rev-vdW-DF2 it had the lowest surface energy of 43 endings of 6 low-index faces that aren't polar, each in its smallest cell, at chemical potentials midway between those of the film's equilibria with its two neighbouring solids. In rev-vdW-DF2's tests of this slab with Cl, CO and an adatom, a finer k-mesh than the energies' moved an energy of adsorption by up to 0.02 eV (1.6%), a wider cell (where the site was the same) by 0.01 eV (1.1%), and more held layers by 0.05 eV (3.6%), where the percentages are of those energies' mean size. The film is taken to be this form of the crystal, though it may grow in another, or be amorphous.", "method": "Plane-wave PAW DFT in our DFT code. rev-vdW-DF2 made the structures and vibrations, from starts that learned potentials proposed, and r²SCAN+rVV10, optB88-vdW and RPBE are single points on those structures. optB88-vdW is close kin to rev-vdW-DF2, so their agreement shows little, and RPBE has no dispersion, so it binds large fragments too weakly. A star marks what is adsorbed. Each fragment is alone in its cell on a clean face, where a film that grows is crowded and rough. Energies are electronic, with no zero-point energy unless they say so. The slab is Al60Cu55, with its lowest 80 atoms held, in a cell of 1.23 nm² by 27.5 Å, with a dipole correction. Its k-mesh is 2×2 shifted for structures and 3×3 shifted for energies, which are extrapolated from a Gaussian smearing of 0.2 eV. Each energy had a search for lower electronic states. rev-vdW-DF2's also tested for a magnet, and the other methods have spin only where it found one. Wavenumbers are with the slab held still, so by the reduced mass the stretch of a bond to one of its atoms is too low, by up to about half where that atom is much the lighter. Reactants and products are each at their lowest found, and apart, from runs that aren't among those timed here. Atoms count as bonded within 1.22 times the sum of their covalent radii plus 0.1 Å, and hollows of different stacking aren't told apart.", "search": "The learned potential PET-MAD began 18 scans and 40 guesses with the bonds half made, and refined the lowest, which it also tried at 24 other places. Another learned potential climbed from 32 copies of the lowest tops. DFT tried 2 of the lowest paths, and a lower one may exist. Moves between sites and conformers are taken to be faster than the step. One calculator jumped between all these structures, which is the likely cause of any warning on its trajectory's energy.", "known_errors": ["Against 15 barriers of small molecules on Ru, Rh, Ir and NiAl, derived from measurements (three are those of functionals that match molecular beams, one of them RPBE), the mean absolute error was 0.41 eV (46% of the mean size) in rev-vdW-DF2, 0.50 (55%) in r²SCAN+rVV10, 0.35 (39%) in optB88-vdW and 0.16 (18%) in RPBE. On average rev-vdW-DF2 put the 7 from the gas 0.56 eV (77%) too low, the 5 splittings on the surface 0.29 eV (31%) too low and the 3 recombinations 0.28 eV (22%) too high. In rev-vdW-DF2, 29 differences between them of over 0.2 eV (0.87 on average) were 58% off, and 86% had the right sign. So rev-vdW-DF2 missed our pass mark (0.2 eV and 25%, with differences under 50% off and 85% right in sign). RPBE met it. Trends between faces are barely tested. No measured case had a halogen, a precursor or a large ligand, or was on Mo or a silicide.", "A random 162 steps were searched again on PET-MAD alone, about three times as hard and from another seed. In rev-vdW-DF2 its top was over 0.1 eV lower (about 14% of a typical barrier) in 24, and that much higher in 11. Only 10 of the lower ones were converged saddles that lead to the products, and those were at most 0.5 eV lower.", "As a test of the program alone, VASP made r²SCAN+rVV10 single points on the same structures for 1099 steps of smaller fragments without spin. Its barriers differed from our DFT code's by a mean 0.004 eV (0.6% of their mean size), and by at most 0.03."], "outcome": "The top is a saddle that was converged on DFT's forces, with a negative curvature along its mode. DFT relaxations from its two sides gave the structures before and after it. Those could stop at 0.05 eV/Å, so either may be a shelf and no true minimum.", "top_above_the_reactants_eV": {"rev-vdW-DF2": 1.43, "r²SCAN+rVV10": 1.39, "optB88-vdW": 1.51, "RPBE": 1.48, "range": "0.12 eV, 8% of their mean size (0.12 eV without RPBE)"}, "reaction_energy_eV": {"rev-vdW-DF2": 0.56, "r²SCAN+rVV10": 0.61, "optB88-vdW": 0.49, "RPBE": 0.57, "range": "0.12 eV, 22% of their mean size (0.12 eV without RPBE)", "signs": "agree"}, "rates": {"about": "By transition-state theory, at kT/h over the highest in free energy of the top and the two sides, with no tunnelling, diffusion or count of equivalent paths. Where two fragments meet, a constant is per site, and is to be multiplied by both coverages. The adsorbate's atoms vibrate harmonically on a rigid slab, with imaginary modes and those under 50 cm⁻¹ raised to that, which understates the entropy of what is loosely bound.", "°C": [200, 300, 400], "forward": {"rev-vdW-DF2_zero_point_change_to_the_top_eV": -0.17, "rev-vdW-DF2_prefactor_over_the_top_at_300_°C_per_s": "7.8e+12", "log10_rate_constant_per_s": {"rev-vdW-DF2": [-0.6, 1.8, 3.5], "r²SCAN+rVV10": [-0.2, 2.2, 3.8], "optB88-vdW": [-1.4, 1.1, 2.9], "RPBE": [-1.2, 1.3, 3.1], "range": [1.2, 1.1, 0.9], "range_without_RPBE": [1.2, 1.1, 0.9]}}, "backward": {"rev-vdW-DF2_zero_point_change_to_the_top_eV": -0.07, "rev-vdW-DF2_prefactor_over_the_top_at_300_°C_per_s": "6.1e+12", "log10_rate_constant_per_s": {"rev-vdW-DF2": [4.2, 5.7, 6.8], "r²SCAN+rVV10": [5.2, 6.5, 7.5], "optB88-vdW": [2.6, 4.4, 5.7], "RPBE": [3.7, 5.3, 6.5], "range": [2.6, 2.1, 1.8], "range_without_RPBE": [2.6, 2.1, 1.8]}}}, "in_rev-vdW-DF2": {"apart": {"CH2CHC*": "C to 1 Al and 2 Cu; C to 1 Al (×2)", "CHCHC*": "C to 2 Al and 2 Cu; C to 1 Al", "H*": "H to 1 Al"}, "along_the_path": {"before": {"eV_against_the_top_on_the_structures_mesh": -1.17, "parting_C4–H6_Å": 1.1, "bonded": "C to 2 Al and 1 Cu; C to 1 Al"}, "top": {"eV_against_the_top_on_the_structures_mesh": 0.0, "parting_C4–H6_Å": 1.67, "bonded": "C to 2 Al and 2 Cu; C to 1 Al; H to 1 Al and 1 Cu"}, "after": {"eV_against_the_top_on_the_structures_mesh": -0.42, "parting_C4–H6_Å": 2.72, "bonded": "C to 2 Al and 2 Cu; C to 1 Al; H to 1 Al and 1 Cu"}}, "at_the_top": {"bonds_to_the_slab_Å": {"C1–Cu(s)": [1.97, 2.09], "C1–Al(s)": [2.09, 2.09], "C4–Al(s)": [1.96], "H6–Cu(s)": [1.79], "H6–Al(s)": [1.91]}, "own_bonds_Å": {"C1–C2": 1.45, "C2–H3": 1.1, "C2–C4": 1.39, "C4–H5": 1.1}, "bader_charge_e": -2.22, "bader_charges_e": {"C1": -1.39, "C2": -0.06, "H3": 0.02, "C4": -0.67, "H5": 0.02, "H6": -0.15}, "work_function_eV": {"clean": 4.09, "with_it": 4.12}, "d_band_centre_of_the_bonded_atoms_when_clean_eV": -3.6, "largest_move_of_a_slab_atom_Å": 0.35, "wavenumbers_cm-1": "1031i 132 271 305 346 414 474 553 671 796 843 972 1027 1136 1256 1361 2945 3038", "structure_Å": "C1 0.00 0.00 0.69; C2 -0.65 -0.54 1.87; H3 -0.52 0.03 2.80; C4 -1.37 -1.73 1.88; H5 -1.74 -2.11 2.84; H6 -2.84 -1.81 1.07; Cu(s) -0.32 -0.60 -1.29; Al(s) 1.81 -0.76 -0.03; Al(s) -1.49 1.24 -0.09; Cu(s) 0.98 1.64 0.21; Al(s) -1.40 -2.69 0.17; Cu(s) -3.95 -2.71 -0.01"}}, "run_times": ["a search for a fragment's poses with the learned potential PET-MAD (121 atoms): 629 s on 16 vCPUs (AMD EPYC).", "a search for a step's saddles with the learned potential PET-MAD (121 atoms): 639 s on 16 vCPUs (Intel Xeon).", "rev-vdW-DF2 search for a saddle and its ends in our DFT code, with the learned potential PET-MAD choosing the steps (121 atoms): 846 s on 16 vCPUs (AMD EPYC).", "rev-vdW-DF2 relaxation of a slab in our DFT code (115 atoms): 109 s on 16 vCPUs (Intel Xeon).", "rev-vdW-DF2 single point on a slab in our DFT code, with a search for lower electronic states, 3 runs (115 to 121 atoms): 61 to 768 s each on 16 vCPUs (Intel Xeon).", "r²SCAN+rVV10 single point on a slab in our DFT code, with a search for lower electronic states, 2 runs (115 to 121 atoms): 171 to 809 s each on 16 vCPUs (AMD EPYC, Intel Xeon).", "optB88-vdW single point on a slab in our DFT code, with a search for lower electronic states, 2 runs (115 to 121 atoms): 72 to 266 s each on 16 vCPUs (AMD EPYC, Intel Xeon).", "RPBE single point on a slab in our DFT code, with a search for lower electronic states, 2 runs (115 to 121 atoms): 43 to 111 s each on 16 vCPUs (AMD EPYC, Intel Xeon).", "searches for saddles and their ends with a learned potential, and not DFT (121 atoms): 25 s on one shared H100.", "rev-vdW-DF2 force constants of an adsorbate by finite differences in our DFT code (121 atoms): 1,120 s on 16 vCPUs (AMD EPYC)."]}